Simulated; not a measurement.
{"fragment": "SiH2", "formula": "SiH2", "covered_by": "Si*, 14 in the cell, or 13.4 a nm²", "face": "δ-Ni₂Si(100)", "about": "Part of a network of reactions for the thermal atomic layer deposition of Ni2Si on itself. The slab was cut from the crystal at rev-vdW-DF2's lattice (a = 5.016, b = 3.715, c = 7.040 Å), and is 6.9 Å thick, with its lowest 44% of atoms held and Ni outermost. In rev-vdW-DF2 it had the lowest surface energy, by only 1 to 3%, of 57 endings of 9 low-index faces that aren't polar, each in its smallest cell, at chemical potentials midway between those of the film's equilibria with its two neighbouring solids. In rev-vdW-DF2's tests of this slab with Cl, CO and an adatom, a finer k-mesh than the energies' moved an energy of adsorption by up to 0.007 eV (0.5%), a wider cell (where the site was the same) by 0.009 eV (0.7%), and more held layers by 0.07 eV (5.0%), where the percentages are of those energies' mean size. The film is taken to be this form of the crystal, though it may grow in another, or be amorphous.", "method": "Plane-wave PAW DFT in our DFT code. rev-vdW-DF2 made the structures and vibrations, from starts that learned potentials proposed, and r²SCAN+rVV10, optB88-vdW and RPBE are single points on those structures. optB88-vdW is close kin to rev-vdW-DF2, so their agreement shows little. RPBE has no dispersion, so it binds large fragments too weakly, to the slab and to each other. A star marks what is adsorbed. Energies are electronic, with no zero-point energy unless they say so. PET-MAD ran with D3 dispersion. The slab is Ni48Si24, with its lowest 32 atoms held, in a cell of 1.05 nm² by 25 Å, with a dipole correction. Its k-mesh is 2×2 shifted for structures and 3×3 for energies, which are extrapolated from a Gaussian smearing of 0.2 eV. Each energy had a search for lower electronic states. rev-vdW-DF2's also tested for a magnet, and the other methods have spin only where it found one. In a bond or a structure the slab's atoms are marked (s) and the layer's (l), and z is from the slab's highest atom under the layer alone. Atoms count as bonded within 1.22 times the sum of their covalent radii plus 0.1 Å, and hollows of different stacking aren't told apart. Wavenumbers are with the slab held still, so by the reduced mass the stretch of a bond to one of its atoms is too low, by up to about half where that atom is much the lighter. The layer is held still too, so the stretch of a heavy atom's bond to one of its light atoms can be several times too low. The layer serves as the surface. Its atoms stay near their places in the lowest arrangement found in which all touch the slab, and none of the slab's moves by over about 1.8 Å. Each energy is taken against that layer alone. Whatever the equation names is added to the whole layer. Whether such a layer would form, or last at a process's temperature, isn't tested here.", "the_layer_alone_in_rev-vdW-DF2": {"copies_by_their_bonds": {"Si to 2 Ni": 4, "Si to 3 Ni and 2 Si": 4, "Si to 2 Ni and 1 Si": 2, "Si to 3 Ni and 1 Si": 2, "Si to 1 Ni": 2}, "contacts_of_bonding_length_between_copies": {"Si–Si": 18}}, "known_errors": ["Against 9 binding energies of H, O and small molecules on Ru, Rh and Ir, derived from measurements, the mean absolute error was 0.33 eV (29% of the mean size) in rev-vdW-DF2, 0.49 (43%) in r²SCAN+rVV10, 0.33 (29%) in optB88-vdW and 0.29 (25%) in RPBE. In rev-vdW-DF2, all of them were too strong. RPBE's error is mostly that of NH₃ and two alkanes, which it binds too weakly or not at all. In rev-vdW-DF2, 7 differences between them of over 0.2 eV (0.61 on average) were 25% off, and 100% had the right sign. So rev-vdW-DF2 missed our pass mark (0.2 eV and 25%, with differences under 50% off and 85% right in sign). Trends between faces are barely tested. No measured case had a halogen, a precursor or a large ligand, or was on Mo or a compound.", "That check is of clean faces. Among spectators only two values were checked, water's binding among O on Ru and CO's barrier to burning among O on Rh (with 0.44 of a layer, against the measured 0.5), and the mean absolute error was 0.18 eV (20% of the mean size) in rev-vdW-DF2, 0.33 (37%) in r²SCAN+rVV10, 0.18 (21%) in optB88-vdW and 0.27 (30%) in RPBE. These are too few for a pass.", "A lower arrangement may exist. A fragment that is no step's reactant has seldom had such a start.", "Of 161 random states and tops on covered faces, a search twice as long from another seed found one lower by over 0.1 eV for 29 (18%), by 1.12 eV at most, and only a higher one for 25. It found one for 1 of the 2 that had none.", "In 14 random cases with no spin in the narrower cells, VASP's r²SCAN+rVV10 gave the saddles' heights over their two ends within 0.008 eV of this program's on average (1.0% of their mean size), and 0.04 eV at worst."], "search": "The learned potential PET-MAD relaxed 32 starts, and then 16 changes to the lowest. Another learned potential relaxed the lowest again, with more starts. DFT relaxed 4 of the proposed structures.", "reaction": "SiH4(g) → SiH2* + H2(g)", "its_energy_eV": {"covered": {"rev-vdW-DF2": -0.55, "r²SCAN+rVV10": -0.68, "optB88-vdW": -0.48, "RPBE": -0.2, "range": "0.48 eV, 101% of their mean size (0.20 eV without RPBE)", "signs": "agree"}, "clean": {"rev-vdW-DF2": -1.23, "r²SCAN+rVV10": -1.43, "optB88-vdW": -1.03, "RPBE": -0.76}}, "rise_from_the_clean_face_eV": {"rev-vdW-DF2": 0.68, "r²SCAN+rVV10": 0.74, "optB88-vdW": 0.55, "RPBE": 0.56, "range": "0.19 eV, 30% of their mean size (0.19 eV without RPBE)", "signs": "agree"}, "in_rev-vdW-DF2": {"bonded": "Si to 3 Si", "bonded_on_the_clean_face": "Si to 3 Ni and 2 Si; H to 1 Ni", "bonds_to_the_slab_Å": {"Si1–Si(l)": [2.39, 2.41, 2.83]}, "own_bonds_Å": {"Si1–H2": 1.5, "Si1–H3": 1.5}, "bader_charge_e": 0.08, "bader_charges_e": {"Si1": 1.33, "H2": -0.62, "H3": -0.63}, "work_function_eV": {"the_layer_alone": 4.92, "with_it": 4.78}, "wavenumbers_cm-1": "135 258 266 406 526 618 886 2084 2108", "structure_Å": "Si1 0.00 0.00 2.85; H2 -0.62 -0.67 4.05; H3 1.05 0.94 3.36; Si(l) 0.88 -1.73 1.45; Si(l) 0.89 0.88 0.31; Si(l) -1.82 0.97 1.60"}, "run_times": ["a search for a fragment's layers with the learned potential PET-MAD (97 atoms): 3,870 s on 16 vCPUs (AMD EPYC).", "anneals by molecular dynamics, and relaxations with a learned potential, and not DFT (86 atoms): 100 s on one shared H100.", "relaxations with a learned potential, and not DFT, 2 runs (86 to 89 atoms): 1 to 14 s each on one shared H100.", "rev-vdW-DF2 relaxation of a slab in our DFT code, 9 runs (86 to 89 atoms): 56 to 242 s each on 16 vCPUs (AMD EPYC, Intel Xeon).", "rev-vdW-DF2 single point on a slab in our DFT code, with a search for lower electronic states, 5 runs (86 to 89 atoms): 45 to 583 s each on 16 vCPUs (AMD EPYC, Intel Xeon).", "a search for a fragment's poses with the learned potential PET-MAD (89 atoms): 188 s on 16 vCPUs (AMD EPYC).", "r²SCAN+rVV10 single point on a slab in our DFT code, with a search for lower electronic states, 2 runs (86 to 89 atoms): 115 to 448 s each on 16 vCPUs (AMD EPYC, Intel Xeon).", "optB88-vdW single point on a slab in our DFT code, with a search for lower electronic states, 2 runs (86 to 89 atoms): 64 to 66 s each on 16 vCPUs (Intel Xeon).", "RPBE single point on a slab in our DFT code, with a search for lower electronic states, 2 runs (86 to 89 atoms): 49 to 58 s each on 16 vCPUs (AMD EPYC).", "rev-vdW-DF2 force constants of an adsorbate by finite differences in our DFT code (89 atoms): 389 s on 16 vCPUs (AMD EPYC)."]}